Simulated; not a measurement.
{"formula": "Mg3Ni5O8", "space_group": "R-3m", "property": "dielectric response", "method": {"name": "r²SCAN+U (U = 2.4 eV on Ni) finite displacements for the vibrations and the Born charges, by forces and Berry phases, and HSE06 perturbation theory for the electronic permittivity, at 0 K, in its magnetic order", "program": "dft", "known_error": "In our tests of this method on magnetic insulators in which HSE06 gave a value, most of them with a U, the electronic permittivity was typically 5% from the measured one (12 crystals, whose mean errors reached 10%), and the static one typically 7% (15, many measured at room temperature, whose mean errors reached 21%)."}, "notes": ["The indices and the reflectance, at normal incidence, hold well below the gap and above the vibrations, and the polarisability is by Clausius and Mossotti's relation. A single permittivity is a mean over directions, and the single index and the reflectance follow from the mean electronic permittivity. The principal indices are listed lowest first, and the birefringence is their spread.", "Tensors have x along a and y in the plane of a and b, and a Born tensor is that of the atom at its site's listed position, with a row for each direction of the field. An element's sites are numbered in the structure's order.", "The listed frequencies are harmonic, at Γ and transverse, with each degenerate set given once. Stability away from Γ wasn't calculated.", "The remaining notes are on the crystal's structure and ground state.", "In our tests on oxides of divalent Mn or Ni, the gap in r²SCAN with a U was mostly too narrow, by up to 1.8 eV.", "r²SCAN+U can choose the wrong magnetic order, or give one to a crystal that really has none."], "caution": "Some of these results are doubtful; see the notes after them.", "values": {"static_permittivity": 10.8, "electronic_permittivity": 4.11, "ionic_permittivity": 6.68, "refractive_index": 2.03, "principal_refractive_indices": [2.017, 2.032, 2.032], "birefringence": 0.015, "reflectance_below_the_gap": 0.115, "electronic_polarisability_Å3_per_formula_unit": 17.9, "static_permittivity_tensor": [[10.6, 0, 0], [0, 10.6, 0], [0, 0, 11.2]], "electronic_permittivity_tensor": [[4.13, 0, 0], [0, 4.13, 0], [0, 0, 4.07]], "born_charges_e": [{"site": "Mg", "mean": 2.19, "tensor": [[2.19, 0, 0], [0, 1.99, 0.06], [0, 0.07, 2.39]]}, {"site": "Ni1", "mean": 2.1, "tensor": [[2.22, 0, 0], [0, 2.22, 0], [0, 0, 1.85]]}, {"site": "Ni2", "mean": 2.1, "tensor": [[1.97, 0, 0], [0, 1.97, 0], [0, 0, 2.36]]}, {"site": "Ni3", "mean": 1.96, "tensor": [[1.97, 0, 0], [0, 2.13, -0.08], [0, -0.1, 1.78]]}, {"site": "O1", "mean": -2.04}, {"site": "O2", "mean": -2.09, "tensor": [[-2.16, 0.12, -0.17], [0.12, -2.02, 0.1], [-0.17, 0.1, -2.1]]}], "infrared_active_frequencies_cm-1": [192, 197, 197, 212, 216, 232, 257, 291, 332, 369, 396, 419, 419, 426, 435, 444, 467, 507, 509], "permittivity_that_each_adds": [0.01, 0.0, 0.0, 0.0, 0.0, 0.0, 0.03, 0.0, 0.01, 1.52, 3.47, 0.83, 0.72, 0.02, 0.04, 0.01, 0.01, 0.0, 0.0], "other_optical_frequencies_cm-1": [197, 263, 351, 351, 356, 361, 361, 451, 561, 562, 564], "highest_polar_longitudinal_frequency_cm-1": 647}, "structure": {"cell": {"a": 5.945, "c": 14.472}, "sites": [["Mg", "9d", 0.5, 0, 0.5], ["Ni", "3a", 0, 0, 0], ["Ni", "3b", 0, 0, 0.5], ["Ni", "9e", 0.5, 0, 0], ["O", "6c", 0, 0, 0.2488], ["O", "18h", 0.1662, 0.8338, 0.0838]], "relaxed_in": "r²SCAN+U (U = 2.4 eV on Ni)", "starting_structure": "a calculated one from the Alexandria database"}, "ground_state": {"method": "r²SCAN+U", "program": "dft", "energy_above_hull_meV_per_atom": 9, "magnetic_order": "ferrimagnetic"}, "notes_on_the_results": {"notes": ["Those differ slightly, which adds to the error of any difference between the runs, and can by itself fail a check.", "Perturbation theory here doesn't take r²SCAN with spin, so the electronic permittivity is HSE06's, on the same structure. The field's k-mesh was a little too coarse. So HSE06's response is corrected by half of the change that PBEsol+U shows from that mesh to a converged one, since HSE06's electronic permittivity changed by about that share in our tests. Uncorrected, the mean electronic permittivity is 4.06.", "Of the 6.68 that the ions add to the mean permittivity, 3.47 comes from the vibration at 396 cm⁻¹ (kinetic energy 65% O, 19% Ni and 17% Mg), 1.52 from that at 369 cm⁻¹ (61% O and 38% Ni) and 0.83 from that at 419 cm⁻¹ (65% Mg, 19% O and 17% Ni). The polar vibrations' mean frequency, weighted by what each adds and taken over inverse squares, is 394 cm⁻¹.", "The lowest optical vibration's kinetic energy is 93% Ni, and the highest one's 100% O.", "The structure's symmetry forbids piezoelectricity.", "For comparison, the crystal was relaxed again and calculated wholly in PBEsol, with a U of 6.2 eV on Ni. Its volume there is 0.3% smaller. Its gap on the k-mesh is then 3.26 eV. That gives a mean electronic permittivity of 4.57 and a static one of 11.4, with the lowest vibration at 187 cm⁻¹. That relaxation, and any run in PBEsol with phonons or Berry phases, count in this record's times, but not in its values."]}, "run_times": {"this_property": ["r²SCAN+U finite-difference Γ-point phonons with their ground state (16 atoms, 4×4×4 k-mesh, spin-polarised): 3.7 min on 16 vCPUs (Intel Xeon).", "r²SCAN+U single point with Berry-phase polarisation, 13 runs (16 atoms, 4×4×4 k-mesh, spin-polarised): 25 to 73 s each on 4 vCPUs (Intel Xeon), summing to 11 min.", "HSE06 single point (16 atoms, 16 k-points, spin-polarised): 15 s on 16 vCPUs (Intel Xeon).", "HSE06 DFPT permittivity and Born charges with their ground state (16 atoms, 16 k-points, spin-polarised): 7.3 min on 16 vCPUs (Intel Xeon).", "PBEsol+U single point, 2 runs (16 atoms, spin-polarised): 9 s (4×4×4 k-mesh) and 21 s (7×7×7 k-mesh) on 4 vCPUs (AMD EPYC).", "PBEsol+U single point (16 atoms, 7×7×7 k-mesh, spin-polarised): 16 s on 4 vCPUs (Intel Xeon).", "PBEsol+U single point with band energies, 2 runs (16 atoms, 7×7×7 k-mesh, spin-polarised): 12 s (bands at 63 k-points) and 16 s (bands at 29 k-points) on 16 vCPUs (Intel Xeon).", "PBEsol+U single point with band energies (16 atoms, 7×7×7 k-mesh, bands at 15 k-points, spin-polarised): 16 s on 4 vCPUs (Intel Xeon).", "PBEsol+U DFPT permittivity and Born charges with their ground state (16 atoms, 16 k-points, spin-polarised): 61 s on 4 vCPUs (Intel Xeon).", "PBEsol+U DFPT permittivity and Born charges with their ground state (16 atoms, 4×4×4 k-mesh, further k-points of its own for the field's response, spin-polarised): 39 s on 16 vCPUs (Intel Xeon).", "PBEsol+U relaxation (16 atoms, 4×4×4 k-mesh, spin-polarised, 5 steps): 19 s on 4 vCPUs (AMD EPYC).", "PBEsol+U single point with band energies (16 atoms, 7×7×7 k-mesh, bands at 63 k-points, spin-polarised): 16 s on 16 vCPUs (AMD EPYC).", "PBEsol+U single point with band energies, 2 runs (16 atoms, 7×7×7 k-mesh, spin-polarised): 36 s (bands at 29 k-points) and 37 s (bands at 15 k-points) on 4 vCPUs (AMD EPYC).", "PBEsol+U DFPT Γ-point phonons, permittivity and Born charges with their ground state (16 atoms, 4×4×4 k-mesh, further k-points of its own for the field's response, spin-polarised): 57 s on 16 vCPUs (Intel Xeon).", "Together these used 4.6 vCPU-hours."]}}